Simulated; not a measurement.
{"formula": "V15MoFe4", "space_group": "P4/mmm", "property": "Bader charges", "method": {"name": "r²SCAN, with Bader's analysis of the density", "program": "our DFT code", "known_error": "In our tests on over 100 crystals, our DFT code's and VASP's mean charges of an element differed by 0.01 e in the median, and by about 0.3 e at most, in perchlorates, where our DFT code's match a calculation with all the electrons."}, "notes": ["Sites are numbered by element in the order of the structure's list, and are given only where an element's atoms differ by 0.05 e or more.", "A Bader charge is not an oxidation state: in a salt it's usually smaller, and in an alloy it also counts how the atoms share the space.", "Our own script averages the atoms' charges, and gives any maximum of the density on a bond between two like atoms of a non-metal or metalloid to those atoms.", "Electrons between the atoms, as in an electride, count as an atom's unless the density has a maximum there.", "The remaining notes are on the crystal's structure and ground state.", "r²SCAN puts the magnetic metals Cr, Fe and Co too low in energy beside many of their compounds, so one that has been made can seem unstable, most of all where that element is among its competing phases.", "r²SCAN can give a metal moments that are too large, or that the real one lacks, and can choose the wrong order."], "caution": "The crystal's structure or ground state is in some doubt; see the notes after the results.", "values": {"mean_charges_e": {"V": 0.35, "Mo": -1.02, "Fe": -1.07}, "charges_of_unlike_sites_e": {"V1": 0.29, "V2": 0.45, "V3": 0.16, "V4": 0.16, "V5": 0.41, "V6": 0.46}, "mean_basin_volumes_Å3": {"V": 11.8, "Mo": 18.5, "Fe": 15.5}}, "structure": {"cell": {"a": 4.171, "c": 14.827}, "sites": [["V", "1a", 0, 0, 0], ["V", "2e", 0, 0.5, 0.5], ["V", "2g", 0, 0, 0.2017], ["V", "2g", 0, 0, 0.4007], ["V", "4i", 0, 0.5, 0.1035], ["V", "4i", 0, 0.5, 0.3013], ["Mo", "1c", 0.5, 0.5, 0], ["Fe", "2h", 0.5, 0.5, 0.2028], ["Fe", "2h", 0.5, 0.5, 0.4004]], "relaxed_in": "r²SCAN", "starting_structure": "a calculated one from the Alexandria database"}, "ground_state": {"method": "r²SCAN", "program": "our DFT code", "energy_above_hull_meV_per_atom": 24, "magnetic_order": "ferrimagnetic", "kind_of_order_is_decided_in_this_method": false}, "notes_on_the_results": {"notes": ["The remaining notes are on the crystal's structure and ground state.", "The magnetic order is undecided, since the lowest states are too close to rank with confidence."]}, "run_times": {"this_property": ["Our DFT code, r²SCAN single point with Bader charges (20 atoms, 1,024 k-points, spin-polarised): 2.4 min on 16 vCPUs (AMD EPYC)."]}}